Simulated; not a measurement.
{"formula": "Y2PdGa6", "space_group": "P-3m1", "property": "Bader charges", "method": {"name": "r²SCAN, with Bader's analysis of the density", "program": "our DFT code", "known_error": "In our tests on over 100 crystals, our DFT code's and VASP's mean charges of an element differed by 0.01 e in the median, and by about 0.3 e at most, in perchlorates, where our DFT code's match a calculation with all the electrons."}, "notes": ["A Bader charge is not an oxidation state: in a salt it's usually smaller, and in an alloy it also counts how the atoms share the space.", "Our own script averages the atoms' charges, and gives any maximum of the density on a bond between two like atoms of a non-metal or metalloid to those atoms.", "Electrons between the atoms, as in an electride, count as an atom's unless the density has a maximum there."], "structure": {"cell": {"a": 5.804, "c": 5.69}, "sites": [["Y", "2d", "1/3", "2/3", 0.1453], ["Pd", "1a", 0, 0, 0], ["Ga", "6i", 0.177, 0.823, 0.6752]], "relaxed_in": "r²SCAN", "starting_structure": "a calculated one from the Alexandria database"}, "values": {"mean_charges_e": {"Y": 1.59, "Pd": -0.9, "Ga": -0.38}, "mean_basin_volumes_Å3": {"Y": 16.2, "Pd": 20.4, "Ga": 18.9}}, "ground_state": {"method": "r²SCAN", "program": "our DFT code", "energy_above_hull_meV_per_atom": 43, "magnetic_order": "none"}, "notes_on_the_results": {"notes": ["The remaining notes are on the crystal's structure and ground state.", "Another structure of this formula, one built by analogy with a form of Sm₂PdGa₆, in space group Fm-3m, lies 20 meV per atom below the crystal."]}, "run_times": {"this_property": ["Our DFT code, r²SCAN single point with Bader charges (9 atoms, 675 k-points): 39 s on 4 vCPUs (Intel Xeon)."]}}